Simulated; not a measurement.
{"formula": "Na2CuV2O4F6·2H2O", "space_group": "P2_1/c", "property": "refractive index and optical absorption", "method": {"name": "r²SCAN by independent particles, moved to HSE06's gap, without excitons, local fields, phonons or spin–orbit coupling", "program": "dft", "known_error": "We have no test on magnets, and in our tests on 54 other crystals with direct gaps over 1.2 eV, it missed the refractive index measured below the gap by 3% on average."}, "notes": ["The onsets share the error of HSE06's gap. In our tests on nine magnetic oxides of copper, HSE06's gap was always wider than the measured one, by 1.4 eV on average.", "Coordinates of k are in the reciprocal axes of the conventional cell.", "The remaining notes are on the crystal's structure and ground state.", "r²SCAN can choose the wrong magnetic order, or give one to a crystal that really has none."], "caution": "Some of these results are doubtful; see the notes after them.", "values": {"refractive_index_at_long_wavelengths": 1.7, "electronic_permittivity": 2.9, "refractive_index_at_589_nm": 1.73, "refractive_index_at_589_nm_by_polarisation": {"at 8° from c": 1.59, "nearly perpendicular to the bc plane": 1.74, "along b": 1.85}, "birefringence_at_long_wavelengths": 0.24, "birefringence_at_589_nm": 0.263, "abbe_number": 35, "onset_of_direct_absorption_at_1_per_μm_eV": 4.09, "onset_above_band_gap_eV": 0.09, "onset_of_direct_absorption_at_10_per_μm_eV": 5.49, "direct_absorption_at_589_nm_per_μm": 0, "efficiency_of_an_ideal_solar_cell_0.5_μm_thick_by_direct_absorption_percent": 0.0}, "structure": {"cell": {"a": 8.105, "b": 5.248, "c": 10.224, "beta": 88.71}, "sites": [["Na", "4e", 0.4498, 0.0427, 0.836], ["Cu", "2a", 0, 0, 0], ["V", "4e", 0.2881, 0.5478, 0.995], ["O", "4e", 0.0413, 0.5845, 0.6909], ["O", "4e", 0.1379, 0.1355, 0.5362], ["O", "4e", 0.2021, 0.6729, 0.4516], ["H", "4e", -0.0143, 0.567, 0.2575], ["H", "4e", 0.1594, 0.6116, 0.7026], ["F", "4e", 0.3285, 0.0739, 0.3259], ["F", "4e", 0.3351, 0.6617, 0.1654], ["F", "4e", 0.4676, 0.2181, 0.5385]], "relaxed_in": "r²SCAN", "starting_structure": "a calculated one from the Materials Project"}, "ground_state": {"method": "r²SCAN", "program": "dft", "energy_above_hull_meV_per_atom": 0, "magnetic_order": "ferromagnetic", "kind_of_order_is_decided_in_this_method": false}, "notes_on_the_results": {"notes": ["Every transition is moved up by 2.73 eV, which makes the least direct gap 4.09 eV, as in HSE06. The band gap in HSE06 is 4.00 eV, and without phonons nothing is absorbed between the two.", "The transition across r²SCAN's least direct gap, at a point near k = (0.42, 0.4, 0), is forbidden or nearly so: its Kane energy 2|p|²/m is under 0.01 eV. No transition at that point up to 3.0 eV higher has a mean Kane energy of 1 eV.", "Some polarisation reaches 1 per μm at 4.09 eV, but from 4.18 to 4.92 eV none does, and only at 5.51 eV do they all. The first polarisation lies along b and the last perpendicular to the ab plane, 90° apart. In between, the strongest absorption falls back to 0.00 per μm, at 4.31 eV.", "Up to 11 eV, the mean ε₂, smoothed by 0.1 eV, has 5 peaks, of which the lowest in energy and the most prominent are 1.9 at 5.6 eV, 2.3 at 6.6 eV, 4.1 at 7.9 eV and 3.0 at 8.6 eV.", "The shift exceeds the gap that it corrects, so the strength of the absorption near the edge is uncertain. Where that absorption is strong, the index is uncertain too, even at long wavelengths. In a magnet one shift for all transitions is crude, and those within an ion's own shell, which colour many such crystals, are missing.", "A weaker band lies below the main absorption, and the onset at 1 per μm may be either's.", "The remaining notes are on the crystal's structure and ground state.", "The magnetic order is undecided, since the lowest states are too close to rank with confidence.", "Without a U, the gap in r²SCAN of a compound with moments on an open d shell can be several times too narrow."]}, "run_times": {"this_property": ["HSE06 single point with band energies (42 atoms, 18 k-points, bands at 7 k-points, spin-polarised): 97 s on 16 vCPUs (AMD EPYC).", "r²SCAN single point with independent-particle optics (42 atoms, 100 k-points, 50-point k-mesh for the optics, 270 bands, k·p interpolation between the k-points, spin-polarised): 84 s on 16 vCPUs (AMD EPYC).", "r²SCAN single point with independent-particle optics (42 atoms, 100 k-points, 1 k-point for the optics, 71 empty bands, spin-polarised): 1.7 min on 16 vCPUs (AMD EPYC).", "Together these used 75 vCPU-minutes."]}}